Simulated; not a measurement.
{"formula": "Sr6Te3Se2S", "space_group": "C2/m", "property": "band gap", "method": {"name": "HSE06, without phonons or spin–orbit coupling, but for the values that name the coupling", "program": "dft", "known_error": "In our tests on 150 semiconductors to which it gave 1 to 4 eV, HSE06 missed the measured gap by 0.3 eV on average, and was up to about 1 eV too narrow in ionic ones."}, "notes": ["HSE06's band edges were sought on its k-mesh, at points where the ground state's bands lie at or near their edges, and where its own levels pointed to a narrower gap. So a place that symmetry doesn't fix is usually taken from those bands, and is only rough.", "The change that spin–orbit coupling makes to the gap is from HSE06 made self-consistent with it.", "In our tests on 16 gaps under 4 eV, HSE06 with the coupling was 0.2 eV narrower than measured on average, and it can be 1 eV narrower in an ionic crystal.", "Coordinates of k are in the reciprocal axes of the conventional cell."], "structure": {"cell": {"a": 19.791, "b": 4.529, "c": 9.09, "beta": 103.54}, "sites": [["Sr", "4i", 0.1604, 0, 0.5901], ["Sr", "4i", 0.1699, 0, 0.0749], ["Sr", "4i", 0.4973, 0, 0.2646], ["Te", "2a", 0, 0, 0], ["Te", "4i", 0.3326, 0, 0.6657], ["Se", "4i", 0.334, 0, 0.1679], ["S", "2c", 0, 0, 0.5]], "relaxed_in": "r²SCAN+rVV10", "starting_structure": "a calculated one from the Alexandria database"}, "values": {"band_gap_eV": 2.48, "gap_type": "indirect", "valence_top_at": "Γ", "conduction_bottom_at": "zone-boundary point k = (1, 0, 0)", "least_direct_gap_eV": 2.65, "least_direct_gap_at": "near k = (0.44, 0, 0)", "band_gap_with_spin_orbit_eV": 2.22, "least_direct_gap_with_spin_orbit_eV": 2.46}, "ground_state": {"method": "r²SCAN+rVV10", "program": "dft", "energy_above_hull_meV_per_atom": 27, "band_gap_eV": 2.07, "band_gap_with_spin_orbit_eV": 1.84, "magnetic_order": "none"}, "run_times": {"this_property": ["HSE06 single point with band energies, 2 runs (12 atoms): 22 s (10 k-points, bands at 2 k-points) and 36 s (30 k-points, bands at 6 k-points) on 16 vCPUs (AMD EPYC).", "HSE06+SOC single point with band energies (12 atoms, 10 k-points, bands at 2 k-points): 68 s on 32 vCPUs (AMD EPYC).", "Together these used 52 vCPU-minutes."]}}